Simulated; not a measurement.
{"formula": "BaRu2O6", "space_group": "Pbam", "property": "electronic permittivity and Born charges", "method": {"name": "HSE06 perturbation theory, with the ions held, on the structure from r²SCAN, in its magnetic order", "program": "dft", "known_error": "In our tests of HSE06 on 15 magnetic insulators, beside four in which it gave no value or didn't finish, the electronic permittivity was typically 6% from the measured one, and no crystal's mean error was much over 10%, except in two compounds of Eu, whose values were 20 and 51% too high, but no tested crystal had a moment on a 4d or 5d metal."}, "notes": ["The indices and the reflectance, at normal incidence, hold well below the gap and above the vibrations, and the polarisability is by Clausius and Mossotti's relation. A single permittivity is a mean over directions, and the single index and the reflectance follow from the mean electronic permittivity. The principal indices are listed lowest first, and the birefringence is their spread.", "Tensors have x along a and y in the plane of a and b, and a Born tensor is that of the atom at its site's listed position, with a row for each direction of the field. An element's sites are numbered in the structure's order.", "The structure's stability wasn't tested in HSE06.", "The remaining notes are on the crystal's structure and ground state.", "r²SCAN can choose the wrong magnetic order, or give one to a crystal that really has none."], "caution": "Some of these results are doubtful; see the notes after them.", "structure": {"cell": {"a": 6.037, "b": 10.097, "c": 3.815}, "sites": [["Ba", "2a", 0, 0, 0], ["Ru", "4h", 0.0758, 0.3549, 0.5], ["O", "4g", 0.0846, 0.3519, 0], ["O", "4h", 0.1177, 0.7973, 0.5], ["O", "4h", 0.1935, 0.5357, 0.5]], "relaxed_in": "r²SCAN", "starting_structure": "a calculated one from the Open Quantum Materials Database"}, "values": {"electronic_permittivity": 9.88, "refractive_index": 3.14, "principal_refractive_indices": [2.835, 2.859, 3.663], "birefringence": 0.828, "reflectance_below_the_gap": 0.267, "electronic_polarisability_Å3_per_formula_unit": 20.7, "electronic_permittivity_tensor": [[8.17, 0, 0], [0, 8.04, 0], [0, 0, 13.4]], "born_charges_e": [{"site": "Ba", "mean": 2.96, "tensor": [[3.57, -0.29, 0], [-0.64, 2.57, 0], [0, 0, 2.75]]}, {"site": "Ru", "mean": 8.74, "tensor": [[6.46, 0.93, 0], [-1.55, 7.23, 0], [0, 0, 12.53]]}, {"site": "O1", "mean": -4.17, "tensor": [[-1.12, -0.16, 0], [0.15, -1.16, 0], [0, 0, -10.22]]}, {"site": "O2", "mean": -3.4, "tensor": [[-4.76, -2.57, 0], [-2.81, -3.54, 0], [0, 0, -1.92]]}, {"site": "O3", "mean": -2.65, "tensor": [[-2.37, 0.19, 0], [0.95, -3.81, 0], [0, 0, -1.76]]}]}, "ground_state": {"method": "r²SCAN", "program": "dft", "energy_above_hull_meV_per_atom": 62, "magnetic_order": "antiferromagnetic"}, "notes_on_the_results": {"notes": ["Where the gap without exact exchange is narrow or closed, as it is here, HSE06's electronic permittivity can be far off.", "The remaining notes are on the crystal's structure and ground state.", "The crystal lies 62 meV per atom above another structure of this formula, one built by analogy with a form of SrRu₂O₆, in space group P-31m.", "Without a U, the gap in r²SCAN of a compound with moments on an open d shell can be several times too narrow.", "The ground state leaves out spin–orbit coupling, which is strong on Ru, and can change or remove the moments, and with them the order and any gap."]}, "run_times": {"this_property": ["HSE06 single point (36 atoms, 24 k-points, spin-polarised): 78 s on 16 vCPUs (AMD EPYC).", "HSE06 DFPT permittivity and Born charges with their ground state (36 atoms, 24 k-points, further k-points of its own for the field's response, spin-polarised): 26 min on 32 vCPUs (AMD EPYC).", "Together these used 14 vCPU-hours."]}}